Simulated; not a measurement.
{"formula": "GeS2", "space_group": "I-42d", "property": "point defect", "of": {"defect": "Ge on S's site"}, "method": {"name": "r²SCAN supercell at one k-point, searched from several starting structures in PBEsol, corrected for its size, and set against HSE06's band edges", "program": "VASP 6.6.1, with our DFT code for the band edges and the permittivity, and pydefect 0.10.1 for the correction", "known_error": "This sort of defect wasn't checked systematically, but donors' levels deeper than 0.1 eV were 0.4 eV from measured ones on average, and anion vacancies' 0.6 eV; formation energies were 0.5 eV off for Schottky and Frenkel pairs, nearly all in halides, and a like calculation of neutral oxygen vacancies was 0.8 eV off."}, "notes": ["Charges from +2 to −2 were calculated, in a supercell of 48 atoms whose images lie 11.4 Å apart. There, at one mean-value k-point, away from Γ, VASP relaxed 14 defect structures with PBEsol, and then, with r²SCAN, the best at each charge that the defect held. A relaxation stops, often at its first step in the second functional, once it is predicted to gain under 4 meV more in the first or 8 meV in the second, and that gain is counted. One that runs out of steps may have up to 50 meV left. The size correction (after Kumagai and Oba) uses a static permittivity of 7.5 to 9.0 by axis.", "The remaining notes are on the crystal's structure and ground state.", "The measured crystal that matches it was made under high pressure, and may be only metastable at normal pressure.", "A real form can lie above another if it is made at high pressure or temperature. DFT can also misrank two forms, as r²SCAN puts rutile above anatase, and hcp Co above bcc.", "The gap in r²SCAN is typically 20 to 30% too narrow, by our tests."], "caution": "The crystal's structure or ground state is in some doubt; see the notes after the results.", "values": {"host_band_gap_eV": 3.7, "stable_charges": [2, 0, -2], "transition_levels": [{"charges": "+2/0", "above_valence_band_eV": 1.2, "below_conduction_band_eV": 2.5}, {"charges": "0/-2", "above_valence_band_eV": 2.49, "below_conduction_band_eV": 1.21}], "formation_energy_with_fermi_level_at_valence_band_top_eV": {"+2": -1.02, "+1": 0.51, "0": 1.38, "-1": 4.01, "-2": 6.36}, "formation_energy_with_fermi_level_in_mid_gap_eV": 1.38, "growth_for_these_energies": {"favours_the_defect": "most", "chemical_potentials_from_elements_at_0_K_eV": {"Ge": 0.0, "S": -0.59}, "in_equilibrium_with": ["elemental Ge"]}, "opposite_growth": {"chemical_potentials_from_elements_at_0_K_eV": {"Ge": -1.19, "S": 0.0}, "in_equilibrium_with": ["elemental S"], "adds_to_formation_energy_eV": 1.78}, "capture_of_a_carrier": {"charge_before": 2, "captures": "electron", "zero_phonon_line_eV": 2.17, "relaxation_energy_eV": 0.74, "mean_phonon_energy_meV": 25, "huang_rhys_factor": 29.3, "classical_barrier_to_nonradiative_capture_eV": 0.68, "emission_peak_if_radiative_eV": 1.43, "emission_width_at_300_K_eV": 0.48}}, "structure": {"cell": {"a": 5.676, "c": 9.018}, "sites": [["Ge", "4a", 0, 0, 0], ["S", "8d", 0.2283, 0.25, 0.125]], "relaxed_in": "r²SCAN", "starting_structure": "a measured one from the Crystallography Open Database"}, "ground_state": {"method": "r²SCAN", "program": "our DFT code", "energy_above_hull_meV_per_atom": 7, "magnetic_order": "none"}, "notes_on_the_results": {"notes": ["Aligned by the mean electrostatic potential, HSE06's valence-band top lies 0.39 eV below r²SCAN's, and its conduction-band bottom 0.32 eV above r²SCAN's, whose gap is 2.99 eV with the supercell's settings. Unless it is said below, a deep level stays put while those edges move, so its depth changes by that edge's shift.", "The level (+2/0) takes more than one electron at once (negative U), and there the charge +1 lies 0.33 eV higher. The level (0/−2) takes more than one electron at once (negative U), and there the charge −1 lies 0.14 eV higher.", "At a charge of −2, it has 1 S at 2.36 Å and 2 Ge at 2.45 to 2.51 Å, where S had 2 Ge at 2.23 Å, and lies 0.5 Å off the site, and one S atom has moved 1.1 Å towards the defect's site. At a charge of 0, it has 2 Ge at 2.55 to 2.69 Å and 2 S at 2.84 to 3.02 Å, where S had 2 Ge at 2.23 Å, and lies 1.0 Å off the site. At a charge of +2, it has 5 S at 2.45 to 2.95 Å, where S had 2 Ge at 2.23 Å (of which 2 Ge are now 3.33 to 3.85 Å away), and lies 2.0 Å off the site, and 2 S atoms have moved 0.7 Å towards the defect's site.", "At a charge of +2 the defect can capture an electron from the conduction-band bottom, which frees 2.17 eV. The atoms then move, by 7.3 amu^½ Å in mass-weighted distance, and give 0.74 eV to phonons, so the emission peaks at 1.43 eV. Of that relaxation, 0.10 eV is the correction for the cell's size, mostly for the ions' polarisation beyond it. The motion and its forces are only those within the cell. By the forces that set off that motion, the phonons' mean energy is 25 meV, and so the Huang–Rhys factor is 29. That makes the band 0.32 eV wide at half its height in the cold, and 0.48 eV at 300 K. The two states' parabolas cross 0.68 eV up, which is the classical barrier to capture without light. Any error in HSE06's gap passes into these energies. This capture is at the level (+2/+1), 1.53 eV above the valence-band top and 2.17 eV below the conduction-band bottom. That isn't among the levels above, since the state at a charge of +1 misses being stable by 0.33 eV where it comes nearest. In that state, with one unpaired electron and 57% of the atoms' spin on two Ge and one S, it has 4 S at 2.54 to 2.96 Å and 1 Ge at 2.94 Å, where S had 2 Ge at 2.23 Å (of which 1 Ge is now 3.82 Å away), and lies 1.9 Å off the site. Stiff modes rule the phonons' mean energy, so the Huang–Rhys factor is a lower bound. The electron is taken from its band's edge, though by this method it first traps itself in this crystal, by 0.43 eV, which would lower the zero-phonon line by as much. In our tests in GaN, this method's emission peaks were 0.15 to 0.9 eV too low.", "With the Fermi level less than 0.51 eV above the valence-band top, or less than 0.52 eV below the conduction-band bottom, its energy is below zero, so it would form until it had pushed the Fermi level back.", "At a charge of +2 it has moved so far that it is really an interstitial beside a vacancy. Only the nearest neighbours are listed, so longer bonds may be left out. HSE06 often makes so wide a gap too narrow, by a few tenths of an eV or, in the widest, by over 2 eV, so levels may lie further from one edge or both than is given, and one just inside the true gap may be missed. The edges' error also passes into the formation energies of charged states, and of those with a shallow or localised carrier.", "The remaining notes are on the crystal's structure and ground state.", "Its volume ends 6% larger than in the measured structure from which it began, which is beyond the usual error.", "The crystal lies 7 meV per atom above another structure of this formula, a measured one (COD 2106673) in space group P2_1/c, whose strongest bonds, judged by their lengths, form layers."]}, "run_times": {"this_property": ["Our DFT code, r²SCAN single point (6 atoms, 75 k-points): 5 s on 4 vCPUs (AMD EPYC).", "Our DFT code, HSE06 single point with band energies (6 atoms, 75 k-points, bands at 7 k-points): 40 s on 16 vCPUs (AMD EPYC).", "Our DFT code, r²SCAN single point with band energies (6 atoms, 5×5×5 k-mesh, bands at 4 k-points): 6 s on 4 vCPUs (AMD EPYC).", "Our DFT code, r²SCAN DFPT Γ-point phonons, permittivity and Born charges with their ground state (6 atoms, 75 k-points, further k-points of its own for the field's response): 14 s on 16 vCPUs (AMD EPYC).", "pydefect, finite-size charge corrections, 19 runs: 1 to 3 s each on 4 vCPUs (AMD EPYC), summing to 35 s.", "Its runs, timed or not, include those on the perfect crystal, and any on an element, but not those behind its hull of competing phases."]}}